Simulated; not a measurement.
{"formula": "Pb4Ga4GeS12", "space_group": "P-42_1c", "property": "the gap in a hybrid whose exact exchange follows the crystal's screening at every distance", "method": {"name": "a range-separated dielectric-dependent hybrid, starting from the crystal as relaxed in r²SCAN", "program": "dft", "run_in": "DD-RSH-CAM with spin–orbit coupling", "in_general": "DD-RSH-CAM (Chen et al., 2018, Phys. Rev. Materials 2, 073803) has full exact exchange at short range, and at long range a share 1/ε∞, by r²SCAN. Elements beyond Ni bring spin–orbit coupling, except beside some lanthanides. Zero-point motion is omitted. On 37 semiconductors without O or Cu, at measured cells, its mean error was 0.16 eV, and plain HSE06's 0.22. Many oxides' gaps are 0.5 to 1 eV too wide. The DFT code gives the permittivity, the screening and the levels. Our own scripts fit the range, and find the band edges, taking levels between the k-mesh's points from a like hybrid of shorter range."}, "notes": ["The DFT code calculated the crystal as relaxed in r²SCAN, with no atom moved, and made its orbitals self-consistent in the dielectric-dependent hybrid DD-RSH-CAM. Here its share of exact exchange falls from 100% at short range to 14.9% at long range, and the rest is PBE's. The share is half way down when two electrons are 0.39 Å apart."], "values": {"band_gap_by_DD-RSH-CAM_in_eV": 3.12, "excess_of_the_least_direct_gap_over_the_band_gap_by_DD-RSH-CAM_in_eV": 0.11, "electronic_permittivity_by_r²SCAN": 6.73, "inverse_range_of_the_screening_in_Å⁻¹": 1.22}, "structure": {"cell": {"a": 12.782, "c": 6.21}, "sites": [["Pb", "8e", 0.0079, 0.3166, 0.4057], ["Ga", "8e", 0.148, 0.764, 0.957], ["Ge", "2a", 0, 0, 0], ["S", "8e", 0.019, 0.6406, 0.9652], ["S", "8e", 0.0923, 0.0966, 0.2294], ["S", "8e", 0.1898, 0.7943, 0.3092]], "relaxed_in": "r²SCAN", "starting_structure": "a measured one from the Crystallography Open Database"}, "notes_on_the_results": {"notes": ["The share at long range is the inverse of the electronic permittivity, which by perturbation theory in r²SCAN is 6.73, the mean of the principal values 6.65, 6.65 and 6.87.", "The inverse range, μ = 1.22 Å⁻¹, is fitted to the screening, as calculated at 2310 wavevectors in the random-phase approximation on r²SCAN's bands.", "Band gap in DD-RSH-CAM, with spin–orbit coupling: 3.12 eV, indirect, from Γ to a point near k = (0.29, 0.29, 0.46). The least direct gap is 3.23 eV, at a point near k = (0.29, 0.29, 0.46). Without the coupling the band gap is 3.42 eV. The change that the coupling makes was found on a coarser k-mesh. Here k is in the reciprocal axes of the conventional cell."]}, "run_times": {"this_calculation": ["r²SCAN DFPT permittivity and Born charges with their ground state (42 atoms, 24 k-points, further k-points of its own for the field's response): 5.3 min on 16 vCPUs (AMD EPYC).", "RPA@r²SCAN dielectric matrix at one q-point with its ground state (42 atoms, 2 k-points, 4,232 empty bands, 100 eV screening cutoff): 11 min on 16 vCPUs (AMD EPYC).", "DD-RSH-CAM single point, 2 runs (42 atoms): 1.9 min (4 k-points) and 2.2 min (6 k-points) on 32 vCPUs (AMD EPYC).", "DD-RSH-CAM's screened stand-in single point with band energies, 2 runs (42 atoms, bands at 4 k-points): 4.4 min (4 k-points) and 5.6 min (6 k-points) on 32 vCPUs (AMD EPYC).", "r²SCAN+SOC single point with band energies (42 atoms, 8 k-points, with a search for the band edges over many further k-points): 2.8 min on 16 vCPUs (AMD EPYC).", "DD-RSH-CAM+SOC single point (42 atoms, 4 k-points): 36 min on 32 vCPUs (AMD EPYC).", "DD-RSH-CAM's screened stand-in+SOC single point with band energies (42 atoms, 4 k-points, bands at 2 k-points): 21 min on 32 vCPUs (AMD EPYC).", "Together these used 43 vCPU-hours."]}}